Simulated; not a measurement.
{"formula": "LaAuSb2", "space_group": "P4/nmm", "property": "relaxed structure and ground state", "method": {"name": "vdW-DF2", "program": "VASP 6.6.1", "in_general": "The crystal is relaxed with density functional theory in VASP, a plane-wave PAW code, using vdW-DF2, a nonlocal van der Waals functional, with spin. DFT starts from a learned potential's guess (PET-MAD or PET-OMat) where that lies near the starting structure, and from the starting structure too where the guess goes far. A few collinear magnetic orders are tried wherever a moment survives, and the relaxation keeps the starting symmetry unless such an order lowers it. All this is at 0 K, for perfectly ordered crystals, without zero-point energy, spin–orbit coupling or a Hubbard U. VASP gives the energies, forces and stresses, and our own optimiser moves the atoms and the cell, with the stress corrected for the finite cutoff."}, "values": {"volume_Å3_per_atom": 29.69, "density_g_per_cm3": 8.1, "formation_energy_eV_per_atom": -0.673, "band_gap_eV": 0.0, "magnetic_order": "none"}, "structure": {"origin_choice": 2, "cell": {"a": 4.701, "c": 10.745}, "sites": [["La", "2c", 0.25, 0.25, 0.2504], ["Au", "2a", 0.75, 0.25, 0], ["Sb", "2b", 0.75, 0.25, 0.5], ["Sb", "2c", 0.25, 0.25, 0.8215]], "relaxed_in": "vdW-DF2", "starting_structure": "a measured one from the Crystallography Open Database", "before_relaxation": {"space_group": "P4/nmm", "origin_choice": 2, "cell": {"a": 4.436, "c": 10.432}, "sites": [["La", "2c", 0.25, 0.25, 0.2468], ["Au", "2a", 0.75, 0.25, 0], ["Sb", "2b", 0.75, 0.25, 0.5], ["Sb", "2c", 0.25, 0.25, 0.8306]]}}, "measured": ["Measured at an unlisted temperature: a = 4.436 Å and c = 10.432 Å (Journal of Alloys and Compounds 245, 5, 1996; COD 1510213). The relaxed volume is 15.7% larger. In the measured cell, the relaxed fractional coordinates put every atom within 0.10 Å of its measured place."], "notes_on_the_results": {"notes": ["Relaxed LaAuSb₂: space group P4/nmm, 8 atoms in the primitive cell, 29.69 Å³ per atom, 8.10 g/cm³", "Neighbours: La has 8 Sb (4 at 3.41 and 4 at 3.57 Å) and 4 Au at 3.57 Å [distorted cuboctahedron]. Au has 4 Sb at 3.03 Å, 4 Au at 3.32 Å and 4 La at 3.57 Å. Sb1 has 4 Sb at 3.32 Å and 4 La at 3.57 Å. Sb2 has 4 Au at 3.03 Å and 4 La at 3.41 Å.", "Formation energy: −0.673 eV per atom, from double hcp La (space group P6_3/mmc), fcc Au (space group Fm-3m) and rhombohedral Sb (space group R-3m).", "Magnetism: no moments. No lower state came from starting with parallel spins.", "Band gap (vdW-DF2): none, so it is a metal. The density of states at the Fermi level, averaged over about 0.1 eV, is 0.43 per eV per atom."]}, "run_times": {"this_calculation": ["VASP, vdW-DF2 single point, 4 runs (8 atoms): from 65 s (32 k-points, spin-polarised, light settings) to 2.7 min (100 k-points, spin-polarised, light settings) on 16 vCPUs, summing to 7.6 min.", "The learned potential PET-OMat, finite-difference Hessian to precondition DFT's relaxation (8 atoms): 13 s on 4 vCPUs (AMD EPYC).", "VASP, vdW-DF2 relaxation (8 atoms, 100 k-points, 4 steps): 5.3 min on 16 vCPUs (AMD EPYC).", "VASP, vdW-DF2 single point with band energies (8 atoms, 196 k-points, bands at 69 k-points): 6.0 min on 16 vCPUs (AMD EPYC).", "Together these used 5.1 vCPU-hours."]}}